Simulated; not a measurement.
{"formula": "MgZnNI", "space_group": "Pnma", "property": "electric field gradients and quadrupole couplings", "method": {"name": "r²SCAN", "program": "dft", "known_error": "In our tests on 74 crystals, 83 quadrupole couplings of various elements lay typically 10% from the measured ones, and within 25% four times in five, though small ones can be far off."}, "notes": ["The gradients are for atoms at rest. Vzz is the tensor's principal value of largest size. A coupling is the size of eQVzz/h, for the isotope's tabulated quadrupole moment Q (Stone, IAEA, INDC(NDS)-0833, 2021).", "Spin–orbit coupling is left out, which can move the gradients at and beside I. In our tests it moved some heavy elements' by next to nothing, and Bi's in Bi₂Se₃ by over half.", "The remaining notes are on the crystal's structure and ground state.", "The gap in r²SCAN is typically 20 to 30% too narrow, by our tests."], "caution": "Some of these results are doubtful; see the notes after them.", "values": {"sites": {"Mg": {"Vzz_1e21_V_per_m2": -5.65, "asymmetry": 0.25, "isotope": "25Mg", "quadrupole_coupling_size_MHz": 27.2, "highest_NQR_line_MHz": 8.06}, "Zn": {"Vzz_1e21_V_per_m2": -22.4, "asymmetry": 0.05, "isotope": "67Zn", "quadrupole_coupling_size_MHz": 66.0, "highest_NQR_line_MHz": 19.8}, "N": {"Vzz_1e21_V_per_m2": -2.43, "asymmetry": 0.9, "isotope": "14N", "quadrupole_coupling_size_MHz": 1.2, "highest_NQR_line_MHz": 1.17}, "I": {"Vzz_1e21_V_per_m2": -12.4, "asymmetry": 0.07, "Vzz_axis": "at 82° to its shortest bond (to Mg)", "isotope": "127I", "quadrupole_coupling_size_MHz": 207, "highest_NQR_line_MHz": 62.0}}}, "structure": {"cell": {"a": 6.659, "b": 6.071, "c": 8.229}, "sites": [["Mg", "4c", 0.1492, 0.25, 0.3145], ["Zn", "4a", 0, 0, 0], ["N", "4c", 0.448, 0.25, 0.3738], ["I", "4c", 0.424, 0.25, 0.8762]], "relaxed_in": "r²SCAN", "starting_structure": "a calculated one, made by putting other elements into a structure from the Materials Project or the Crystallography Open Database and relaxing it with the learned potential PET-OMat"}, "ground_state": {"method": "r²SCAN", "program": "dft", "energy_above_hull_meV_per_atom": 2, "magnetic_order": "none"}, "notes_on_the_results": {"notes": ["Among the atoms of I, Vzz lies along 2 different directions.", "By Löwdin's projections, I's p orbital along the axis of Vzz holds 1.93 electrons, and the two across it 1.88 each on average. These counts move charge from anions to cations, so they compare only between sites with like neighbours, and to about 0.03 electron. In our tests an imbalance of under 0.2 electron followed the gradient poorly.", "Where the asymmetry is near 1, Vzz's sign and axis say little."]}, "run_times": {"this_property": ["r²SCAN single point with electric field gradients (16 atoms, 120 k-points): 33 s on 4 vCPUs (Intel Xeon).", "r²SCAN single point (16 atoms, 120 k-points): 52 s on 4 vCPUs (Intel Xeon).", "Together these used 5.7 vCPU-minutes."]}}